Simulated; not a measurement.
{"material": "amorphous Si₅₃Zn₃₆Zr₁₁ oxide", "family": "silicate glasses and oxynitrides", "design": {"base": "Si", "second": "Zn", "second_percent": 36, "third": "Zr", "third_percent": 11, "fourth": null, "fourth_percent": 0, "nitrogen": 0}, "nominal_atomic_percent": {"O": 62.12, "Si": 20.08, "Zn": 13.64, "Zr": 4.17}, "method": "One cell of this glass, which learned potentials quenched from the melt and DFT then relaxed. One cell's values scatter about the glass's. Springs kept the hot anions from pairing. So fast a quench leaves more disorder than a real glass has, and the composition may really crystallise or unmix. VASP then calculated the cells in r²SCAN+rVV10 at one k-point, without spin. A cell counts as relaxed if no force is over 0.15 eV/Å. A learned potential proposes how the ions follow a strain or a field, and directions in which it slides are pinned. That can leave one cell's modulus a fifth too high. The moduli are Voigt's averages, an upper bound. Neighbours are counted within 1.32 times the cation's usual distance to its three nearest anions, and their means are over the cations. The mean bond length averages each kind of bond's median. The formation energy is from the elements' crystals and molecules, whose runs had their own cutoff and k-meshes, with no correction. The electrons' responses are plain r²SCAN's. The spectrum is of independent electrons on a finer mesh, with the empty bands raised by HSE06's shift. Tauc's line is fitted where α is 30,000 to 200,000 per cm, and no gap is given where it ends well below the cells' lowest transitions. The index is at 633 nm, from ε∞ in a finite field, with that spectrum's dispersion.", "check_against_measurements": {"summary": "Against measurements on dense films and bulk glasses of oxides and oxynitrides, this method's mean error, and its root-mean-square error in a change, were: density 1% low and 5% (45 cases); Young's modulus 18% low and 21% (29 cases); index 1% high and 3% (34 cases); dielectric constant κ 3% low and 37% (76 cases); Tauc gap 13% low and 23% (31 cases, and 1 with no value). Over amorphous materials of all sorts, they were 1% high and 2% for 50 bond lengths, and 1% high and 13% for 53 coordination numbers. No formation energy or thermal conductivity was compared.", "properties": {"density": {"bar": "met", "least_change_taken_as_resolved": "12%"}, "Young's modulus": {"bar": "missed, with an error in a change of 21% (23% among films), against a bar of 11% and 64% for predicting no change", "least_change_taken_as_resolved": "26%"}, "refractive index": {"bar": "missed, with an error in a change of 4.1% among films, against a bar of 3.5% and 19% for predicting no change", "least_change_taken_as_resolved": "7%"}, "dielectric constant κ": {"bar": "missed, with an error in a change of 37% (45% among films), against a bar of 15% and 90% for predicting no change", "least_change_taken_as_resolved": "57%"}, "Tauc gap": {"bar": "missed, with an error in a change of 23%, against a bar of 9% and 39% for predicting no change", "least_change_taken_as_resolved": "26%"}, "mean bond length": {"bar": "missed, with an error in a change of 2.7% among films, against a bar of 2% and 22% for predicting no change", "least_change_taken_as_resolved": "4%"}, "mean coordination number": {"bar": "missed, with an error in a change of 13% (15% among films), against a bar of 10% and 69% for predicting no change", "least_change_taken_as_resolved": "17%"}}}, "atoms_in_the_cell": {"O": 63, "Si": 20, "Zn": 13, "Zr": 5}, "density_g_per_cm3": 3.689, "youngs_modulus_gpa": 95.418, "mean_coordination": 4.368, "mean_bond_length_angstrom": 1.843, "formation_energy_ev_per_atom": -2.676, "bulk_modulus_gpa": 73.496, "shear_modulus_gpa": 37.167, "failures": [], "structure_from_the_learned_potential": {"cubic_cell_side_angstrom": 10.942, "positions_angstrom": {"O": [[9.097, 9.331, 0.332], [2.614, 8.353, 9.876], [0.532, 2.497, 10.245], [9.759, 3.241, 1.165], [4.577, 5.439, 0.789], [9.291, 5.525, 6.67], [5.107, 0.017, 9.739], [2.758, 7.672, 3.967], [3.296, 10.486, 7.819], [5.796, 7.892, 3.107], [7.58, 6.419, 4.697], [8.072, 9.375, 8.693], [3.419, 1.604, 3.112], [5.467, 2.443, 0.093], [5.711, 2.179, 3.317], [0.817, 5.301, 7.578], [0.519, 6.972, 2.742], [3.986, 5.428, 8.697], [3.061, 5.593, 6.168], [0.848, 10.377, 6.618], [8.273, 1.118, 7.469], [3.648, 8.162, 1.352], [5.191, 2.238, 8.324], [9.828, 5.073, 3.243], [10.727, 8.904, 9.158], [7.482, 3.468, 7.574], [8.82, 2.419, 9.709], [10.096, 3.17, 7.516], [1.994, 6.382, 0.556], [8.703, 7.258, 9.866], [4.801, 10.528, 1.38], [0.338, 8.966, 4.389], [9.599, 8.898, 6.492], [7.05, 8.937, 5.323], [9.258, 2.258, 3.642], [8.532, 10.848, 2.645], [1.193, 1.56, 4.474], [4.961, 10.616, 4.108], [3.148, 1.944, 10.14], [1.335, 0.126, 9.693], [6.729, 4.336, 2.521], [9.804, 0.751, 0.441], [1.779, 2.146, 7.893], [7.667, 5.186, 0.0], [6.313, 3.832, 5.245], [2.171, 7.658, 7.287], [4.481, 1.81, 5.655], [6.434, 6.411, 7.763], [6.085, 8.572, 10.88], [4.29, 4.514, 3.479], [10.157, 5.941, 0.749], [9.642, 10.92, 5.07], [1.139, 8.978, 1.069], [2.363, 10.252, 3.336], [7.15, 0.084, 0.424], [5.154, 7.1, 5.425], [9.795, 5.016, 9.278], [5.079, 8.622, 8.283], [5.966, 10.843, 7.201], [1.169, 4.42, 2.239], [7.367, 0.877, 5.043], [0.726, 6.572, 5.284], [1.085, 1.186, 1.928]], "Si": [[10.924, 5.577, 2.123], [9.976, 2.317, 10.832], [1.135, 7.617, 4.055], [8.658, 0.82, 4.036], [4.817, 10.198, 8.125], [8.621, 10.712, 1.026], [5.807, 10.141, 0.166], [1.669, 6.263, 6.618], [5.764, 3.827, 3.712], [1.685, 1.692, 9.391], [9.061, 5.776, 10.506], [8.716, 2.537, 8.098], [10.66, 9.755, 5.649], [2.246, 8.017, 0.483], [4.651, 1.225, 4.201], [9.243, 8.801, 9.712], [4.707, 1.803, 9.746], [10.238, 4.789, 7.745], [1.941, 0.843, 3.246], [6.492, 7.604, 4.607]], "Zn": [[6.822, 7.77, 9.073], [0.089, 2.723, 2.741], [7.311, 5.234, 6.523], [0.744, 10.714, 0.601], [1.516, 1.327, 6.306], [2.991, 4.978, 1.886], [6.138, 4.291, 0.534], [3.826, 6.052, 4.475], [8.511, 3.793, 2.575], [3.189, 5.765, 10.221], [4.806, 1.526, 1.617], [9.482, 6.056, 4.852], [5.39, 7.168, 1.198]], "Zr": [[7.959, 10.115, 6.62], [4.495, 6.775, 7.442], [4.013, 9.194, 3.059], [6.292, 2.028, 6.625], [1.622, 9.367, 8.435]]}}, "structure_relaxed_by_dft": {"cubic_cell_side_angstrom": 10.899, "positions_angstrom": {"O": [[9.054, 9.301, 0.339], [2.685, 8.308, 9.825], [0.505, 2.516, 10.248], [9.605, 3.288, 1.134], [4.54, 5.361, 0.727], [9.264, 5.57, 6.743], [5.062, 0.017, 9.67], [2.802, 7.677, 4.058], [3.277, 10.558, 7.697], [5.856, 7.813, 3.03], [7.618, 6.373, 4.681], [8.032, 9.386, 8.649], [3.333, 1.565, 3.051], [5.486, 2.4, 0.096], [5.62, 2.152, 3.303], [0.824, 5.339, 7.631], [0.642, 6.952, 2.746], [4.066, 5.379, 8.615], [3.026, 5.562, 6.14], [0.855, 10.261, 6.693], [8.231, 1.126, 7.399], [3.595, 8.02, 1.371], [5.138, 2.238, 8.275], [9.825, 5.112, 3.299], [10.682, 8.893, 9.107], [7.438, 3.469, 7.506], [8.731, 2.416, 9.647], [10.062, 3.193, 7.51], [1.939, 6.295, 0.457], [8.688, 7.25, 9.786], [4.772, 10.439, 1.354], [0.384, 9.008, 4.361], [9.553, 8.84, 6.411], [6.997, 8.9, 5.26], [9.261, 2.291, 3.652], [8.502, 10.839, 2.64], [1.393, 1.166, 4.696], [4.851, 10.566, 4.134], [3.14, 1.97, 10.173], [1.365, 0.142, 9.718], [6.673, 4.31, 2.508], [9.737, 0.779, 0.427], [1.785, 2.156, 7.901], [7.556, 5.297, 0.015], [6.217, 3.818, 5.213], [2.214, 7.646, 7.284], [4.339, 1.801, 5.644], [6.431, 6.452, 7.687], [6.04, 8.508, 10.793], [4.203, 4.458, 3.415], [10.055, 6.009, 0.821], [9.592, 10.898, 5.079], [1.044, 8.865, 0.941], [2.369, 10.096, 3.032], [7.103, 0.075, 0.401], [5.163, 7.003, 5.346], [9.772, 4.975, 9.344], [5.018, 8.627, 8.193], [5.942, 10.835, 7.122], [1.135, 4.393, 2.19], [7.315, 0.909, 4.992], [0.708, 6.618, 5.304], [0.931, 1.133, 2.058]], "Si": [[10.888, 5.6, 2.142], [9.879, 2.345, 10.777], [1.179, 7.647, 4.07], [8.636, 0.854, 4.029], [4.791, 10.202, 8.044], [8.573, 10.687, 1.021], [5.771, 10.078, 0.131], [1.663, 6.266, 6.628], [5.684, 3.797, 3.674], [1.673, 1.723, 9.402], [9.001, 5.801, 10.507], [8.676, 2.536, 8.033], [10.647, 9.753, 5.649], [2.22, 7.933, 0.447], [4.537, 1.222, 4.178], [9.197, 8.798, 9.665], [4.684, 1.807, 9.709], [10.208, 4.799, 7.796], [1.903, 0.707, 3.273], [6.507, 7.535, 4.549]], "Zn": [[6.786, 7.743, 9.037], [0.042, 2.759, 2.614], [7.302, 5.242, 6.485], [0.73, 10.655, 0.659], [2.166, 1.093, 6.432], [2.959, 4.927, 1.803], [6.124, 4.232, 0.51], [3.783, 5.98, 4.437], [8.474, 3.86, 2.668], [3.17, 5.716, 10.093], [4.724, 1.484, 1.585], [9.532, 6.117, 4.934], [5.393, 7.065, 1.157]], "Zr": [[7.928, 10.072, 6.558], [4.48, 6.761, 7.364], [4.057, 9.097, 3.027], [6.24, 2.047, 6.571], [1.608, 9.35, 8.449]]}}, "run_times": ["melt and quench on the learned potential PET-MAD-S 1.6 (with VASP's single points, to correct its pressure), 6 runs (98 to 101 atoms): 6,287 to 7,680 s each on 4 vCPUs (AMD EPYC).", "r²SCAN+rVV10 relaxation in VASP, 6 runs (98 to 101 atoms): 493 to 2,984 s each on 16 vCPUs (AMD EPYC, Intel Xeon).", "r²SCAN response to a field in VASP, 4 runs (98 to 100 atoms): 1,635 to 2,192 s each on 16 vCPUs (AMD EPYC).", "r²SCAN+rVV10 force constants in VASP, 4 runs (98 to 100 atoms): 1,122 to 2,279 s each on 16 vCPUs (AMD EPYC, Intel Xeon).", "r²SCAN+rVV10 elastic constants in VASP, 6 runs (98 to 101 atoms): 1,649 to 3,180 s each on 16 vCPUs (AMD EPYC, Intel Xeon).", "HSE06 levels in VASP, 4 runs (98 to 100 atoms): 126 to 247 s each on 16 vCPUs (AMD EPYC, Intel Xeon).", "r²SCAN optical spectrum in VASP, 4 runs (98 to 100 atoms): 608 to 744 s each on 16 vCPUs (AMD EPYC)."]}